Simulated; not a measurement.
{"series": "on bare Co(0001): MoCl₅ loses one Cl after another, the first as it arrives from the gas", "what_changes": "the number of ligands already lost", "about": "These values are gathered from the members' own records, and the series may have further members that aren't given here. A pair of members is compared in the methods that have both. The methods disagree on it if two put it in opposite orders, each by more than any stated margin, and it's otherwise too close to tell if one is within that margin. Signs are counted likewise. A percentage is null where the mean size is within the margin. Agreement between methods doesn't show that they're right.", "quantities": [{"quantity": "the barrier from the lowest earlier minimum on the surface to the saddle, in eV", "methods_and_checks": [{"for": ["0"], "about": "Plane-wave PAW DFT on slabs in the DFT code, with no zero-point terms. A learned potential proposed the structures, r²SCAN+rVV10 converged them, and any other method is a single point on those. This sort of step missed our check against measurements. Against 10 barriers from the gas to the dissociation of H₂, CH₄ and NH₃ on elemental metals, derived from experiments, r²SCAN+rVV10 was off by 0.34 eV on average (55% of their mean size), and too low in 9. Of 24 differences over 0.3 eV between those cases, r²SCAN+rVV10 had the right sign in 24, and was off by 0.26 eV (35%) on average. Most of the references are for a rigid face, where ours relaxes. That of H₂ on Ru is on the way in from the gas, where ours is a later saddle. No precursor was checked. The methods' agreement is therefore also counted without them."}, {"for": ["1", "2"], "about": "Plane-wave PAW DFT on slabs in the DFT code, with no zero-point terms. A learned potential proposed the structures, r²SCAN+rVV10 converged them, and any other method is a single point on those. This sort of step hasn't been checked against measurements. Where 17 of our saddles' energies from the gas were set against experiments, mostly for small molecules on silicon and metals, r²SCAN+rVV10 was off by 0.38 eV on average (70% of their mean size), and too low in 16. On the same structures the error was 0.30 eV (55%) in rev-vdW-DF2, 0.28 eV (51%) in RPBE. The methods' agreement is therefore also counted without them."}], "members": [{"member": "0", "r²SCAN+rVV10": 0.06, "rev-vdW-DF2": 0.03, "RPBE": -0.12}, {"member": "1", "r²SCAN+rVV10": 0.26, "rev-vdW-DF2": 0.22, "RPBE": 0.14}, {"member": "2", "r²SCAN+rVV10": 0.14, "rev-vdW-DF2": 0.15, "RPBE": 0.13}], "agreement": {"margin": 0.03, "rev-vdW-DF2 against r²SCAN+rVV10": {"on_each_member's_sign": {"agree": 2, "disagree": 0, "too_close_to_tell": 1}, "on_each_pair's_order": {"agree": 3, "disagree": 0}, "mean_difference": -0.02, "mean_absolute_difference_as_percent_of_the_mean_size": 17.4, "mean_absolute_difference_in_changes_between_members_as_percent_of_their_mean_size": 25.0}, "RPBE against r²SCAN+rVV10": {"on_each_member's_sign": {"agree": 2, "disagree": 1}, "on_each_pair's_order": {"agree": 2, "disagree": 0, "too_close_to_tell": 1}, "mean_difference": -0.103, "mean_absolute_difference_as_percent_of_the_mean_size": 67.4, "mean_absolute_difference_in_changes_between_members_as_percent_of_their_mean_size": 85.0}}}, {"quantity": "the largest rise on the whole way from the reactants to the products, any desorption included, in eV", "methods_and_checks": [{"for": ["0"], "about": "Plane-wave PAW DFT on slabs in the DFT code, with no zero-point terms. A learned potential proposed the structures, r²SCAN+rVV10 converged them, and any other method is a single point on those. This sort of step missed our check against measurements. Against 10 barriers from the gas to the dissociation of H₂, CH₄ and NH₃ on elemental metals, derived from experiments, r²SCAN+rVV10 was off by 0.34 eV on average (55% of their mean size), and too low in 9. Of 24 differences over 0.3 eV between those cases, r²SCAN+rVV10 had the right sign in 24, and was off by 0.26 eV (35%) on average. Most of the references are for a rigid face, where ours relaxes. That of H₂ on Ru is on the way in from the gas, where ours is a later saddle. No precursor was checked. The methods' agreement is therefore also counted without them."}, {"for": ["1", "2"], "about": "Plane-wave PAW DFT on slabs in the DFT code, with no zero-point terms. A learned potential proposed the structures, r²SCAN+rVV10 converged them, and any other method is a single point on those. This sort of step hasn't been checked against measurements. Where 17 of our saddles' energies from the gas were set against experiments, mostly for small molecules on silicon and metals, r²SCAN+rVV10 was off by 0.38 eV on average (70% of their mean size), and too low in 16. On the same structures the error was 0.30 eV (55%) in rev-vdW-DF2, 0.28 eV (51%) in RPBE. The methods' agreement is therefore also counted without them."}], "members": [{"member": "0", "r²SCAN+rVV10": 0.06, "rev-vdW-DF2": 0.03, "RPBE": 0.0}, {"member": "1", "r²SCAN+rVV10": 0.26, "rev-vdW-DF2": 0.25, "RPBE": 0.14}, {"member": "2", "r²SCAN+rVV10": 0.14, "rev-vdW-DF2": 0.15, "RPBE": 0.13}], "agreement": {"margin": 0.03, "rev-vdW-DF2 against r²SCAN+rVV10": {"on_each_member's_sign": {"agree": 2, "disagree": 0, "too_close_to_tell": 1}, "on_each_pair's_order": {"agree": 3, "disagree": 0}, "mean_difference": -0.01, "mean_absolute_difference_as_percent_of_the_mean_size": 10.9, "mean_absolute_difference_in_changes_between_members_as_percent_of_their_mean_size": 20.0}, "RPBE against r²SCAN+rVV10": {"on_each_member's_sign": {"agree": 2, "disagree": 0, "too_close_to_tell": 1}, "on_each_pair's_order": {"agree": 2, "disagree": 0, "too_close_to_tell": 1}, "mean_difference": -0.0633, "mean_absolute_difference_as_percent_of_the_mean_size": 41.3, "mean_absolute_difference_in_changes_between_members_as_percent_of_their_mean_size": 55.0}}}, {"quantity": "the reaction energy, in eV", "methods_and_checks": [{"for": ["0"], "about": "Plane-wave PAW DFT on slabs in the DFT code, with no zero-point terms. A learned potential proposed the structures, r²SCAN+rVV10 converged them, and any other method is a single point on those. This sort of step missed our check against measurements. Against 10 barriers from the gas to the dissociation of H₂, CH₄ and NH₃ on elemental metals, derived from experiments, r²SCAN+rVV10 was off by 0.34 eV on average (55% of their mean size), and too low in 9. Of 24 differences over 0.3 eV between those cases, r²SCAN+rVV10 had the right sign in 24, and was off by 0.26 eV (35%) on average. Most of the references are for a rigid face, where ours relaxes. That of H₂ on Ru is on the way in from the gas, where ours is a later saddle. No precursor was checked. The methods' agreement is therefore also counted without them."}, {"for": ["1", "2"], "about": "Plane-wave PAW DFT on slabs in the DFT code, with no zero-point terms. A learned potential proposed the structures, r²SCAN+rVV10 converged them, and any other method is a single point on those. This sort of step hasn't been checked against measurements. Where 17 of our saddles' energies from the gas were set against experiments, mostly for small molecules on silicon and metals, r²SCAN+rVV10 was off by 0.38 eV on average (70% of their mean size), and too low in 16. On the same structures the error was 0.30 eV (55%) in rev-vdW-DF2, 0.28 eV (51%) in RPBE. The methods' agreement is therefore also counted without them."}], "members": [{"member": "0", "note": "Its own record lists a doubt.", "r²SCAN+rVV10": -5.34, "rev-vdW-DF2": -4.66, "RPBE": -2.27}, {"member": "1", "r²SCAN+rVV10": 0.16, "rev-vdW-DF2": -0.13, "RPBE": -0.28}, {"member": "2", "r²SCAN+rVV10": -0.45, "rev-vdW-DF2": -0.34, "RPBE": -0.13}], "agreement": {"margin": 0.03, "rev-vdW-DF2 against r²SCAN+rVV10": {"on_each_member's_sign": {"agree": 2, "disagree": 1}, "on_each_pair's_order": {"agree": 3, "disagree": 0}, "mean_difference": 0.167, "mean_absolute_difference_as_percent_of_the_mean_size": 18.2, "mean_absolute_difference_in_changes_between_members_as_percent_of_their_mean_size": 17.6}, "RPBE against r²SCAN+rVV10": {"on_each_member's_sign": {"agree": 2, "disagree": 1}, "on_each_pair's_order": {"agree": 2, "disagree": 1}, "mean_difference": 0.983, "mean_absolute_difference_as_percent_of_the_mean_size": 64.4, "mean_absolute_difference_in_changes_between_members_as_percent_of_their_mean_size": 63.8}}}]}